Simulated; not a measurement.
{"formula": "GaSb", "space_group": "F-43m", "property": "Pockels effect", "method": {"name": "r²SCAN perturbation theory for χ⁽²⁾, the Raman tensors and the Born charges, and r²SCAN+rVV10 finite displacements for the vibrations at Γ, in a clamped cell at 0 K and at low optical frequency", "program": "The DFT code, with our own scripts for combining those by Veithen, Gonze and Ghosez's formula", "known_error": "The error of these figures isn't known, since our tests against measurement counted no such run."}, "notes": ["A direction in square brackets is a lattice vector's.", "If spin–orbit coupling, which this response leaves out, makes the real gap narrower than r²SCAN's is without it, the electrons' response is probably larger, and if it closes or inverts the gap these values don't hold.", "The remaining notes are on the crystal's structure and ground state.", "Without spin–orbit coupling, a narrow gap in r²SCAN+rVV10 of a compound of Sb, Te, Hg or Tl can be too wide as well as too narrow.", "With spin–orbit coupling a gap in r²SCAN+rVV10 is usually too narrow, so it needn't be nearer the real one than the gap without."], "caution": "Some of these results are doubtful; see the notes after them.", "structure": {"cell": {"a": 6.104}, "sites": [["Ga", "4a", 0, 0, 0], ["Sb", "4c", 0.25, 0.25, 0.25]], "relaxed_in": "r²SCAN+rVV10", "starting_structure": "a calculated one from the Materials Project"}, "values": {"largest_r_pm_per_V": null, "largest_n3r_pm_per_V": null, "largest_n3r_over_the_permittivity_along_the_field_pm_per_V": null}, "ground_state": {"method": "r²SCAN+rVV10", "program": "dft", "energy_above_hull_meV_per_atom": 0, "magnetic_order": "none"}, "notes_on_the_results": {"notes": ["This run failed a check, so its figures are only in these notes, as calculated, and aren't given as values. In r²SCAN+rVV10 the least direct gap is only 0.51 eV, which is too small for us to rely on a response of third order.", "The electrons' response keeps r²SCAN's own gap, which is about 0.5 eV on its k-mesh, though a mesh can miss the band edges. The cell is clamped, as above its acoustic resonances, so the part that a piezoelectric strain adds is left out.", "r in pm/V, with its electrons' and its ions' parts in brackets, and x, y and z along a, b and c: r₄₁ = −4.83 (−6.04, +1.21), and symmetry gives the rest.", "The largest coefficient for any polarisation of the light and direction of the field is 5.58 pm/V, for light polarised along [111] and a field along [111]. The clamped permittivity along that field is 16.3.", "Of that coefficient, taken as positive, the electrons give +6.98 pm/V and the ions −1.40. The ions' largest part comes from the vibration at 227 cm⁻¹ (−1.40 pm/V, with its kinetic energy 64% on Ga and 36% on Sb).", "The electrons' refractive index n at low frequency is 3.895. A field E changes the refractive index n by −n³rE/2.", "The product n³r reaches 330 pm/V, for about the same light and field as r.", "The ratio of n³r to the clamped permittivity along the field reaches 20.3 pm/V, for about the same light and field as r."]}, "run_times": {"this_property": ["r²SCAN DFPT Raman tensors and χ⁽²⁾ with their ground state (2 atoms, 6×6×6 k-mesh, 8×8×8 k-mesh for the field's response in a reduced basis): 3.3 min on 16 vCPUs (Intel Xeon).", "r²SCAN+rVV10 finite-difference Γ-point phonons with their ground state (2 atoms, 9×9×9 k-mesh): 76 s on 4 vCPUs (Intel Xeon).", "r²SCAN DFPT permittivity and Born charges with their ground state (2 atoms, 9×9×9 k-mesh, 12×12×12 k-mesh for the field's response in a reduced basis): 2.2 min on 4 vCPUs (Intel Xeon).", "Together these used 67 vCPU-minutes."]}}